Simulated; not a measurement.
{"formula": "Zr3TiZn4", "space_group": "P4/mmm", "property": "magnetocrystalline anisotropy and orbital moments", "method": {"name": "r²SCAN with spin–orbit coupling, in the projected form, by second variation, summed by tetrahedra", "program": "dft", "known_error": "On 20 ferromagnetic metals in our tests, given their measured structures and orders, it had the measured easy direction for 16 and the anisotropy constant within a factor of two for 10, but another order can reverse its sign. r²SCAN has no unique form for spins that can tilt. On 60 random magnets with small cells, in the DFT code but with smearing, older PAW data and coarser k-meshes, the spin–orbit part in its multicollinear form, which we trust less, differed from the projected form's by a median of 21%, and had the other sign for 6. In the projected form, second variation came within 10% of self-consistent runs for 56 of the 58 of those that had both."}, "notes": ["In the calculated order, spins are opposed in half of the Ti–Ti pairs at 3.27 Å and in all at 4.63 Å. The real crystal's pattern can be another.", "The anisotropy is for 0 K, and includes the dipolar energy. We haven't tested the orbital moments against measurements."], "caution": "The crystal's structure or ground state is in some doubt; see the notes after the results.", "values": {"anisotropy_constant_MJ_per_m3": -0.014, "anisotropy_energy_meV_per_magnetic_atom": -0.013, "easy_plane_at_right_angles_to": "c", "direction_is_clear_of_the_k_point_error": true, "orbital_moments_μB": {"spins along c": {"Ti": -0.005}, "spins along b": {"Ti": -0.013}}}, "structure": {"cell": {"a": 3.271, "c": 13.136}, "sites": [["Zr", "1a", 0, 0, 0], ["Zr", "2g", 0, 0, 0.258], ["Ti", "1b", 0, 0, 0.5], ["Zn", "2h", 0.5, 0.5, 0.129], ["Zn", "2h", 0.5, 0.5, 0.3909]], "relaxed_in": "r²SCAN", "starting_structure": "a calculated one from the Alexandria database"}, "ground_state": {"method": "r²SCAN", "program": "dft", "energy_above_hull_meV_per_atom": 14, "magnetic_order": "antiferromagnetic", "kind_of_order_is_decided_in_this_method": false}, "notes_on_the_results": {"notes": ["Spin–orbit coupling is added to the collinear state by second variation. In r²SCAN the spin moments within atomic spheres are Ti ±0.41 μB.", "The spins lie in the plane at right angles to c. Along c they cost 0.0125 meV per magnetic atom more, so K = −0.0143 MJ/m³, to within about 0.0018 from the k-points and how they are summed. The order has less symmetry than the crystal, and this is for the domain whose spins are reversed by the shortest step along b and kept by that along a.", "In meV per magnetic atom, the energy along b less that along c is made of −0.0113 from spin–orbit coupling in second variation with smearing, −0.0031 from removing the smearing and +0.0019 from the dipolar fields between the atoms (without a sample's shape). Half the change in each element's spin–orbit energy is Zr −0.0125, Ti −0.0035, Zn +0.0048. That splits what two elements cause together equally between them, and would add up to the first part if second order were exact.", "Orbital moments are means over a site's atoms, projected on orthogonalised (Löwdin) atomic orbitals, in second variation, and positive where parallel to the atom's spin.", "The dipolar part is summed over the spin density of the run without spin–orbit coupling. It leaves out each atom's field on itself, taking an atom to be all the points that lie nearest to it. With touching spheres as the atoms, it would be +0.0021 meV per magnetic atom, in place of +0.0019.", "In its projected form, r²SCAN sees the spin density only along the direction that is being tested, so a tilt of the spins away from that direction has no exchange field.", "The finest k-mesh has 1,152 points. The directions' energies are summed on it by tetrahedra, which have no smearing but converge more slowly with the k-mesh. The density, the spin and orbital moments and the elements' shares have a Gaussian smearing of 0.1 eV. The PAW data and the cutoff, of 396 eV, are the defaults of the DFT code.", "The remaining notes are on the crystal's structure and ground state.", "The magnetic order is undecided, since the lowest states are too close to rank with confidence. Only some starts reach its moments, and DFT often gives such a metal moments that the real one lacks, so this one's may not be real."]}, "run_times": {"this_property": ["r²SCAN single point (16 atoms, 144 k-points, spin-polarised): 19 s on 8 vCPUs (Intel Xeon).", "NumPy and SciPy, dipolar sum over the spin density: 4 s on 8 vCPUs (Intel Xeon).", "r²SCAN single point with force-theorem magnetic anisotropy, continued from the converged state (16 atoms, 144 k-points, 1,152-point k-mesh for the non-self-consistent bands, spin-polarised): 2.9 min on 8 vCPUs (Intel Xeon).", "Together these used 26 vCPU-minutes."]}}